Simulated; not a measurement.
{"formula": "NaAlO2", "space_group": "P4_12_12", "property": "piezoelectric response", "method": {"name": "r²SCAN, from the Berry phases and stresses of strained cells, the Born charges and the vibrations at Γ, at 0 K", "program": "dft", "known_error": "In our tests of r²SCAN on three crystals like wurtzite, d₃₃ was 2 to 20% from the measured one, and a soft crystal's coefficients, or those whose electrons' and atoms' parts largely cancel, can be much further off."}, "notes": ["The coefficients are the independent ones of one domain, in Voigt's notation, with x along a and y in the plane of a and b. e is for a held strain, and d for a free crystal. Both change sign in the inverted crystal.", "The remaining notes are on the crystal's structure and ground state.", "The gap in r²SCAN is typically 20 to 30% too narrow, by our tests."], "caution": "Some of these results are doubtful; see the notes after them.", "structure": {"cell": {"a": 5.308, "c": 7.055}, "sites": [["Na", "4a", 0.2069, 0.2069, 0], ["Al", "4a", 0.8092, 0.8092, 0], ["O", "8b", 0.1336, 0.7702, 0.9523]], "relaxed_in": "r²SCAN", "starting_structure": "a calculated one from the Materials Cloud three-dimensional crystals database, as copied in the data set Massive Atomic Diversity"}, "values": {"largest_longitudinal_e_C_per_m2": 0.0, "largest_longitudinal_d_pC_per_N": 0.0, "largest_shear_d_pC_per_N": 0.6, "size_of_hydrostatic_d_pC_per_N": 0.0, "largest_longitudinal_g_mV_m_per_N": 0.0, "largest_thickness_coupling_k2_percent": 0.0, "largest_shear_thickness_coupling_k2_percent": 0.0, "largest_clamped_film_e31f_C_per_m2": 0.04, "largest_harvesting_figure_GPa": 0.03, "e_C_per_m2": {"e14": 0.04}, "d_pC_per_N": {"d14": 0.6}, "elastic_constants_GPa": {"C11": 109, "C12": 51.5, "C13": 83.5, "C33": 169, "C44": 68.1, "C66": 41.6}}, "ground_state": {"method": "r²SCAN", "program": "dft", "energy_above_hull_meV_per_atom": 0, "magnetic_order": "none"}, "notes_on_the_results": {"notes": ["Its symmetry allows a shear response alone, and no longitudinal one. Of e₁₄, +0.01 comes from the electrons with the atoms held, and +0.03 from the atoms' shifts.", "A plate's most nearly longitudinal thickness vibration has a coupling k² of under 0.1%, however the plate is cut. A shear thickness vibration's k² is under 0.1% in any cut.", "In a film that its substrate holds in the plane, the transverse coefficient e₃₁,f, which is the charge on its faces for a stretch in the plane, is up to 0.04 C/m² in size, with the film's normal along (x, y, z) = (0.39, 0.92, 0.05). The harvesting figure e₃₁,f²/ε is under 0.1 GPa.", "The largest shear coefficient of any cut is 0.6 pC/N in size, with the field along any direction normal to c, and the shear in the plane normal to the field. The crystal isn't polar, so an equal pressure on all sides gives no polarisation.", "No total e here reaches 0.1 C/m², and two programs' values can differ by 0.02 C/m², so e and the figures that follow from it are rough."]}, "run_times": {"this_property": ["r²SCAN DFPT Γ-point phonons, permittivity and Born charges with their ground state (16 atoms, 54 k-points, further k-points of its own for the field's response): 18 s on 16 vCPUs (AMD EPYC).", "r²SCAN single point with Berry-phase polarisation, 5 runs (16 atoms, 100 k-points): 15 to 22 s each on 4 vCPUs (Intel Xeon), summing to 95 s.", "Together these used 11 vCPU-minutes."]}}